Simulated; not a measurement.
{"material": "amorphous Zr₀.₆Ti₀.₄O₂ on monolayer MoS₂", "family": "amorphous insulators on monolayer channels", "design": {"channel": "MoS2", "host": "Zr", "guest": "Ti", "share": 0.4, "nitrogen": 0}, "what": "one cell of amorphous Zr₀.₆Ti₀.₄O₂", "formula": "Ti14Zr21O70", "method": "Quenched from the melt with the learned potential PET-MAD, which also gave the vibrations, and relaxed with its cell in r²SCAN (our DFT code). The gap with vibrations is from one snapshot, so its difference from the gap at rest is noisy. A gap is at Γ. It passes over one filled level for every 20 anions, and up to as many empty ones that are spread over fewer than ten atoms. The optical permittivity is from r²SCAN in VASP.", "check_against_measurements": {"summary": "This method failed its check, against 20 barriers for holes by photoemission on MoS₂ and WS₂ of one or more layers. A change of insulator was 1.31 eV off (root mean square), where 0.5 was allowed and predicting no change gives 1.28. The values were 1.0 eV off, and the worst, one each of TiO₂ and ZnO, 2.5 eV. Three changes of channel on silica were 0.95 eV off, against 0.57. Six conduction edges by internal photoemission were from 0.4 eV too low to 1.4 eV too high. These figures are from before hydrogen was tethered to the anions in the melt. The channel's gap, which the barrier for electrons subtracts, is unchecked, as are the density, the permittivity and the bonds.", "properties": {}}, "caveats": ["By our own rule, a cell is partly crystallised if its cations' strongest Bragg peak is over half a perfect crystal's. Glassy ones have 0.15 to 0.4 of it, and some lie between.", "The hybrid's gaps of these glasses can miss those of real films by about 2 eV either way. Silica's is 9.9 eV against a measured 8.9 (Afanas'ev and Stesmans, 2000)."], "quench_ps": 15.0, "partly_crystallised": false, "density_g_cm3": 4.661, "optical_permittivity_zz": 4.783, "gap_ev": {"r2scan": 3.536, "hse06": 4.745, "dielectric_dependent_pbe0": 5.114, "dielectric_dependent_pbe0_with_vibrations": 5.218}, "cations": {"Ti": {"anions_around": 5.357, "median_bond_angstrom": 1.913}, "Zr": {"anions_around": 6.619, "median_bond_angstrom": 2.134}}, "largest_force_left_ev_angstrom": 0.054, "structure_from_learned_potential": {"lattice_angstrom": [[10.993, 0.0, 0.0], [0.0, 10.993, 0.0], [0.0, 0.0, 10.993]], "sites_fractional": [["O", 0.2537, 0.9083, 0.697], ["O", 0.7289, 0.4664, 0.5239], ["O", 0.3268, 0.2283, 0.1926], ["O", 0.0358, 1.0, 0.7758], ["O", 0.4475, 0.0299, 0.2217], ["O", 0.7138, 0.3839, 0.7701], ["Ti", 0.6102, 0.5883, 0.5364], ["Zr", 0.6675, 0.292, 0.598], ["Zr", 0.4781, 0.227, 0.3084], ["Ti", 0.0456, 0.572, 0.9314], ["Ti", 0.1527, 0.3167, 0.0193], ["Ti", 0.4804, 0.8693, 0.1994], ["Zr", 0.0087, 0.797, 0.0872], ["O", 0.9124, 0.9298, 0.9887], ["O", 0.2235, 0.3824, 0.6861], ["O", 0.0723, 0.733, 0.6403], ["Zr", 0.538, 0.8799, 0.4697], ["O", 0.8183, 0.2452, 0.5007], ["O", 0.0456, 0.9556, 0.4765], ["Zr", 0.0469, 0.0605, 0.9617], ["O", 0.9028, 0.1692, 0.9979], ["O", 0.5921, 0.8078, 0.0936], ["Zr", 0.7836, 0.1593, 0.1567], ["Ti", 0.7467, 0.8896, 0.007], ["O", 0.1766, 0.6002, 0.8331], ["O", 0.4583, 0.7477, 0.5828], ["O", 0.6816, 0.03, 0.057], ["O", 0.8884, 0.5021, 0.2957], ["O", 0.4444, 0.6975, 0.8789], ["O", 0.6451, 0.1937, 0.2597], ["Zr", 0.5891, 0.6285, 0.0175], ["Zr", 0.0992, 0.2423, 0.6916], ["O", 0.2276, 0.8014, 0.4585], ["Zr", 0.8093, 0.6416, 0.8015], ["O", 0.8511, 0.7936, 0.6978], ["O", 0.0614, 0.7495, 0.2674], ["O", 0.0398, 0.576, 0.4538], ["O", 0.6379, 0.9004, 0.3111], ["Ti", 0.6165, 0.0933, 0.8583], ["O", 0.6376, 0.8967, 0.627], ["O", 0.155, 0.4037, 0.2003], ["O", 0.8033, 0.3446, 0.1144], ["O", 0.1229, 0.1765, 0.1157], ["Zr", 0.3449, 0.4625, 0.171], ["O", 0.4707, 0.5291, 0.4732], ["O", 0.2691, 0.1336, 0.6733], ["O", 0.6489, 0.7012, 0.4315], ["Ti", 0.8126, 0.5065, 0.1399], ["O", 0.5232, 0.2728, 0.4881], ["O", 0.5018, 0.3836, 0.692], ["Ti", 0.9343, 0.1091, 0.4445], ["O", 0.1044, 0.9523, 0.1139], ["O", 0.8852, 0.0804, 0.2908], ["Zr", 0.1644, 0.2409, 0.3148], ["O", 0.2872, 0.4027, 0.0035], ["O", 0.9904, 0.2839, 0.3531], ["O", 0.8575, 0.7821, 0.3892], ["O", 0.2675, 0.0485, 0.9508], ["O", 0.9498, 0.711, 0.9156], ["O", 0.684, 0.606, 0.1859], ["Ti", 0.3482, 0.0704, 0.811], ["O", 0.8406, 0.0243, 0.5524], ["O", 0.9523, 0.5262, 0.7809], ["O", 0.0983, 0.1633, 0.5168], ["O", 0.1557, 0.8311, 0.92], ["O", 0.018, 0.392, 0.5947], ["Zr", 0.3688, 0.3969, 0.5644], ["Zr", 0.2945, 0.72, 0.9837], ["Zr", 0.9029, 0.4088, 0.4555], ["Zr", 0.271, 0.043, 0.146], ["O", 0.4113, 0.0041, 0.4856], ["O", 0.7415, 0.9756, 0.8436], ["Ti", 0.7897, 0.942, 0.6823], ["Zr", 0.8478, 0.3245, 0.898], ["O", 0.7633, 0.539, 0.9648], ["Ti", 0.5589, 0.3478, 0.8493], ["O", 0.9288, 0.2452, 0.7637], ["Ti", 0.113, 0.8539, 0.7598], ["O", 0.4365, 0.7799, 0.3368], ["O", 0.4154, 0.62, 0.1005], ["O", 0.2146, 0.062, 0.3291], ["Ti", 0.7363, 0.7648, 0.2881], ["O", 0.2665, 0.5833, 0.3095], ["O", 0.137, 0.2212, 0.88], ["Zr", 0.0302, 0.7784, 0.4543], ["O", 0.0153, 0.4067, 0.9729], ["O", 0.2979, 0.3088, 0.4185], ["O", 0.4598, 0.1918, 0.8556], ["O", 0.6457, 0.6384, 0.6988], ["O", 0.8255, 0.8053, 0.1441], ["O", 0.6526, 0.1423, 0.7068], ["Zr", 0.1136, 0.544, 0.6514], ["O", 0.273, 0.5685, 0.563], ["O", 0.9558, 0.5922, 0.1068], ["O", 0.6813, 0.7568, 0.8963], ["Zr", 0.2291, 0.0076, 0.52], ["Zr", 0.0718, 0.5658, 0.2591], ["Ti", 0.33, 0.6744, 0.4367], ["O", 0.6726, 0.2362, 0.935], ["O", 0.4902, 0.3932, 0.2405], ["O", 0.5301, 0.4621, 0.9535], ["O", 0.3385, 0.8596, 0.1036], ["O", 0.1578, 0.6372, 0.0717], ["O", 0.4863, 0.9629, 0.821], ["Zr", 0.5323, 0.7872, 0.7484]]}, "structure_after_r2scan": {"lattice_angstrom": [[10.982, -0.037, -0.326], [-0.037, 11.215, -0.071], [-0.326, -0.071, 10.73]], "sites_fractional": [["O", 0.2751, 0.9183, 0.7155], ["O", 0.7284, 0.4765, 0.5419], ["O", 0.3185, 0.2082, 0.1983], ["O", 0.9952, 0.9891, 0.7751], ["O", 0.4484, 0.0164, 0.2379], ["O", 0.7132, 0.3858, 0.7799], ["Ti", 0.6071, 0.5928, 0.5429], ["Zr", 0.6685, 0.3006, 0.604], ["Zr", 0.4774, 0.2205, 0.3068], ["Ti", 0.0449, 0.564, 0.9424], ["Ti", 0.1593, 0.3016, 0.0112], ["Ti", 0.4827, 0.8613, 0.1943], ["Zr", 0.0086, 0.7882, 0.0995], ["O", 0.9059, 0.9243, 0.0035], ["O", 0.2286, 0.3775, 0.6846], ["O", 0.0935, 0.7243, 0.6559], ["Zr", 0.5591, 0.8738, 0.4658], ["O", 0.8091, 0.2712, 0.4775], ["O", 0.0787, 0.9305, 0.555], ["Zr", 0.0364, 0.0481, 0.9629], ["O", 0.8992, 0.1646, 0.9887], ["O", 0.5836, 0.8144, 0.0754], ["Zr", 0.7691, 0.1772, 0.1389], ["Ti", 0.7409, 0.8872, 0.0097], ["O", 0.1829, 0.5865, 0.8489], ["O", 0.4697, 0.7432, 0.5739], ["O", 0.6758, 0.0322, 0.0445], ["O", 0.8535, 0.5589, 0.3116], ["O", 0.4381, 0.7094, 0.8677], ["O", 0.6399, 0.1852, 0.2543], ["Zr", 0.58, 0.6337, 0.0047], ["Zr", 0.0971, 0.2454, 0.6777], ["O", 0.2406, 0.7991, 0.4557], ["Zr", 0.8105, 0.6423, 0.803], ["O", 0.8621, 0.7868, 0.6977], ["O", 0.0594, 0.731, 0.2771], ["O", 0.0391, 0.5824, 0.4692], ["O", 0.6501, 0.8805, 0.3045], ["Ti", 0.6205, 0.0924, 0.8592], ["O", 0.653, 0.891, 0.6315], ["O", 0.1689, 0.3976, 0.1809], ["O", 0.801, 0.3567, 0.1268], ["O", 0.1159, 0.1676, 0.1126], ["Zr", 0.3491, 0.4672, 0.1578], ["O", 0.47, 0.5278, 0.4677], ["O", 0.2564, 0.1319, 0.662], ["O", 0.6656, 0.6993, 0.4426], ["Ti", 0.7992, 0.5163, 0.14], ["O", 0.5199, 0.2745, 0.4867], ["O", 0.5044, 0.3823, 0.6919], ["Ti", 0.8971, 0.1343, 0.4446], ["O", 0.1068, 0.9422, 0.1162], ["O", 0.8963, 0.1235, 0.2758], ["Zr", 0.1465, 0.2401, 0.3057], ["O", 0.2962, 0.3793, 0.9934], ["O", 0.0129, 0.3726, 0.3357], ["O", 0.874, 0.8048, 0.404], ["O", 0.2714, 0.0492, 0.9544], ["O", 0.9467, 0.7005, 0.9336], ["O", 0.6614, 0.6079, 0.1783], ["Ti", 0.3452, 0.0665, 0.8118], ["O", 0.8327, 0.0251, 0.5429], ["O", 0.9515, 0.5322, 0.7807], ["O", 0.0561, 0.1769, 0.4925], ["O", 0.1454, 0.8344, 0.9008], ["O", 0.0138, 0.4001, 0.6002], ["Zr", 0.3671, 0.3991, 0.5587], ["Zr", 0.2837, 0.7229, 0.9661], ["Zr", 0.8953, 0.4422, 0.4566], ["Zr", 0.27, 0.0316, 0.1548], ["O", 0.4296, 0.9902, 0.5001], ["O", 0.7447, 0.9779, 0.8376], ["Ti", 0.8218, 0.94, 0.6911], ["Zr", 0.8582, 0.3127, 0.8829], ["O", 0.7539, 0.5542, 0.9671], ["Ti", 0.5577, 0.3426, 0.8564], ["O", 0.9169, 0.242, 0.7361], ["Ti", 0.1142, 0.8713, 0.7347], ["O", 0.4433, 0.7696, 0.3321], ["O", 0.4064, 0.621, 0.0851], ["O", 0.2066, 0.0593, 0.3408], ["Ti", 0.756, 0.7475, 0.3013], ["O", 0.2679, 0.5762, 0.3079], ["O", 0.1246, 0.2043, 0.8677], ["Zr", 0.0461, 0.7712, 0.4648], ["O", 0.0233, 0.3949, 0.958], ["O", 0.2799, 0.3048, 0.4201], ["O", 0.4613, 0.1905, 0.8543], ["O", 0.6372, 0.6364, 0.7103], ["O", 0.8227, 0.7859, 0.1454], ["O", 0.6536, 0.1565, 0.7102], ["Zr", 0.1258, 0.5399, 0.6618], ["O", 0.2777, 0.5671, 0.5652], ["O", 0.9624, 0.5582, 0.112], ["O", 0.6839, 0.7654, 0.89], ["Zr", 0.2501, 0.998, 0.5184], ["Zr", 0.077, 0.5434, 0.269], ["Ti", 0.3417, 0.6726, 0.4365], ["O", 0.6774, 0.2386, 0.9466], ["O", 0.4822, 0.3842, 0.2396], ["O", 0.5275, 0.4585, 0.958], ["O", 0.3358, 0.8569, 0.0984], ["O", 0.1522, 0.65, 0.0719], ["O", 0.4931, 0.9705, 0.823], ["Zr", 0.5364, 0.7998, 0.748]]}, "run_times": ["r²SCAN and HSE06 on the channel in our DFT code, 2 runs (3 to 12 atoms): 8 to 30 s each on 16 vCPUs (AMD EPYC, Intel Xeon).", "melt, quench and vibrations of the glass with PET-MAD, 6 runs (105 atoms): 2,204 to 2,506 s each on 4 vCPUs (AMD EPYC).", "r²SCAN relaxation of the glass in our DFT code, 6 runs (105 atoms): 229 to 558 s each on 16 vCPUs (AMD EPYC).", "levels of the glass in our DFT code, once with HSE06 and twice with dielectric-dependent PBE0, 6 runs (105 atoms): 241 to 384 s each on 16 vCPUs (AMD EPYC).", "melt and quench of the film with PET-MAD, 16 runs (123 atoms): 2,010 to 2,421 s each on 4 vCPUs (AMD EPYC).", "relaxation of the sheet on the film with PET-MAD and D3, 16 runs (159 atoms): 351 to 677 s each on 4 vCPUs (AMD EPYC, Intel Xeon).", "r²SCAN+rVV10 relaxation of the stack in our DFT code, 16 runs (159 atoms): 66 to 162 s each on 16 vCPUs (AMD EPYC, Intel Xeon)."]}